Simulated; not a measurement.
{"formula": "MoSe2", "space_group": "P6_3/mmc", "property": "lattice thermal conductivity", "of": {"temperature_K": 300}, "method": {"name": "the phonons' Boltzmann equation with three-phonon, four-phonon and isotope scattering, and wave-like tunnelling between branches, on forces from r²SCAN+rVV10", "program": "The DFT code, phono3py 4.13 and FourPhonon 1.3, with our own scripts for the force constants", "known_error": "In our test of r²SCAN+rVV10 near 300 K on 14 crystals of layers or chains, and none of molecules, it was typically a factor of 1.4 from the measured value, and mostly too high."}, "notes": ["The conductivity is a mean over directions, for the perfect lattice as it is at 0 K, whether or not that survives to this temperature.", "The force constants were fitted to the forces in 92 randomly displaced supercells, with Born charges found by perturbation theory with r²SCAN.", "Across weak bonds the value is the least sure: in three layered crystals, other random supercells moved it by 11 to 24%, and the ratio of the best direction to the worst by up to 37%.", "The strongest bonds set the cubic forces' share, which says little of a loosely held atom.", "The carriers' medians are weighted by the heat that each mode carries, and that of the free path needn't be the product of the other two. These medians follow whichever modes still carry the heat, so more scattering can raise them.", "The carriers' speed along a direction is only its part that way, and the figures that name no direction are of the mean.", "Branches are counted from the lowest at each wavevector.", "The phonons' mesh has 2,205 wavevectors, and a listed mode's share of the heat is that of all its equivalent wavevectors together. The modes nearest Γ also stand for the longer waves that the mesh misses, so their shares, and those of the lowest frequencies, depend on the mesh.", "The grains' walls are taken to scatter every phonon.", "Wavevectors q are in the reciprocal axes of the conventional cell.", "The remaining notes are on the crystal's structure and ground state.", "A real form can lie above another if it is made at high pressure or temperature. DFT can also misrank two forms, as r²SCAN puts rutile above anatase, and hcp Co above bcc."], "caution": "The crystal's structure or ground state is in some doubt; see the notes after the results.", "values": {"conductivity_W_per_m_K": 33, "conductivity_by_axis_W_per_m_K": {"a": 49, "b": 49, "c": 1.6}, "isotopically_pure_conductivity_W_per_m_K": 36, "conductivity_in_100_nm_grains_W_per_m_K": 14, "lattice_thermal_diffusivity_mm2_per_s": 18, "isochoric_heat_capacity_MJ_per_m3_K": 1.82, "heat_carriers": {"median_free_path_nm": 120, "median_speed_km_per_s": 2.9, "median_lifetime_ps": 30, "percent_of_heat_capacity_that_carries_half_the_heat": 3.1}, "heat_carriers_along_the_best_direction": {"median_speed_km_per_s": 2.6, "median_lifetime_ps": 29, "percent_of_heat_capacity_that_carries_half_the_heat": 1.9}, "heat_carriers_along_the_worst_direction": {"median_speed_km_per_s": 1.1, "median_lifetime_ps": 56, "percent_of_heat_capacity_that_carries_half_the_heat": 0.16}, "frequency_below_which_heat_is_carried_cm-1": {"50%": 59, "90%": 122}, "percent_of_heat_by_frequency_cm-1": {"0 to 20": 5, "20 to 40": 25, "40 to 60": 21, "60 to 80": 14, "80 to 100": 13, "100 to 120": 11, "120 to 140": 7, "over 140": 4}, "percent_of_heat_by_branch": {"1": 18, "2": 16, "3": 14, "4": 20, "5": 17, "6": 13, "7 to 18": 2}, "modes_that_carry_the_most_heat": [{"branch": 4, "at": "q = (1/21, 0, 0)", "equivalent_wavevectors": 6, "frequency_cm-1": 29, "speed_km_per_s": 5.2, "lifetime_ps": 320, "percent_of_heat": 4.3}, {"branch": 4, "at": "q = (1/21, 0, 1/5)", "equivalent_wavevectors": 12, "frequency_cm-1": 30, "speed_km_per_s": 5.1, "lifetime_ps": 160, "percent_of_heat": 3.8}, {"branch": 5, "at": "q = (1/21, 0, 2/5)", "equivalent_wavevectors": 12, "frequency_cm-1": 32, "speed_km_per_s": 4.7, "lifetime_ps": 90, "percent_of_heat": 1.7}, {"branch": 5, "at": "q = (1/21, 1/21, 1/5)", "equivalent_wavevectors": 12, "frequency_cm-1": 50, "speed_km_per_s": 4.9, "lifetime_ps": 85, "percent_of_heat": 1.6}, {"branch": 2, "at": "q = (1/21, 0, 1/5)", "equivalent_wavevectors": 12, "frequency_cm-1": 19, "speed_km_per_s": 3.0, "lifetime_ps": 150, "percent_of_heat": 1.4}, {"branch": 2, "at": "q = (1/21, 0, 0)", "equivalent_wavevectors": 6, "frequency_cm-1": 18, "speed_km_per_s": 3.2, "lifetime_ps": 270, "percent_of_heat": 1.3}, {"branch": 5, "at": "q = (1/21, 1/21, 2/5)", "equivalent_wavevectors": 12, "frequency_cm-1": 51, "speed_km_per_s": 4.8, "lifetime_ps": 65, "percent_of_heat": 1.1}, {"branch": 5, "at": "q = (1/21, 1/21, 0)", "equivalent_wavevectors": 6, "frequency_cm-1": 50, "speed_km_per_s": 4.9, "lifetime_ps": 98, "percent_of_heat": 1.0}], "heat_capacity_weighted_anharmonic_linewidth_percent_of_frequency": 0.33, "cubic_forces_at_classical_thermal_displacements_percent_of_harmonic": 12, "four_phonon_percent_of_heat_carrying_phonons_scattering": 3, "tunnelling_percent_of_conductivity": 0}, "measured": ["Measured: thermal conductivity 35 W/(m K) (in the basal plane, 295 K, time-domain thermoreflectance).", "Measured: thermal conductivity 2.5 W/(m K) (along c, 295 K, time-domain thermoreflectance).", "Measured: thermal conductivity 30 W/(m K) (in the basal plane, 295 K, frequency-domain magneto-optical Kerr effect)."], "structure": {"cell": {"a": 3.309, "c": 13.224}, "sites": [["Mo", "2b", 0, 0, 0.25], ["Se", "4f", "1/3", "2/3", 0.1248]], "relaxed_in": "r²SCAN+rVV10", "starting_structure": "a calculated one from the Materials Project"}, "ground_state": {"method": "r²SCAN+rVV10", "program": "dft", "energy_above_hull_meV_per_atom": 6, "magnetic_order": "none"}, "notes_on_the_results": {"notes": ["The conductivity would be 4% higher without four-phonon scattering, and 21% lower in the relaxation-time approximation.", "Our own correction for the longest sound waves, which phono3py's mesh samples poorly, gives 6% of the conductivity.", "A separate calculation of its harmonic spectrum, by frozen waves, found no imaginary mode at its own wavevectors.", "The remaining notes are on the crystal's structure and ground state.", "The crystal lies 6 meV per atom above another structure of this formula, one from the Materials Project in space group R3m.", "At its size, the gap in r²SCAN+rVV10 is typically 20 to 40% too narrow, by our tests, and can be under half the real one."]}, "run_times": {"this_property": ["Drawing of randomly displaced supercells: 1 s on 4 vCPUs (AMD EPYC).", "r²SCAN+rVV10 single point, 76 runs: from 6 s (24 atoms, 20 k-points) to 17 s (30 atoms, 24 k-points) on 16 vCPUs (AMD EPYC), summing to 14 min.", "r²SCAN+rVV10 single point, 20 runs: from 13 s (18 atoms, 20 k-points) to 26 s (24 atoms, 15 k-points) on 4 vCPUs (AMD EPYC), summing to 6.0 min.", "r²SCAN DFPT permittivity and Born charges with their ground state (6 atoms, 128 k-points, 128-point k-mesh for the density and further k-points of its own for the field's response): 27 s on 4 vCPUs (Intel Xeon 6975P-C).", "phono3py and FourPhonon, phonon Boltzmann transport with three-phonon scattering and randomly sampled four-phonon processes, after a fit of force constants to given forces (6 atoms, 2,205 three-phonon q-points): 4.0 min on 16 vCPUs (AMD EPYC).", "Together these used 5.2 vCPU-hours."]}}